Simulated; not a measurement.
{"formula": "Co4GeAs3", "space_group": "Pm", "property": "relaxed structure and formation energy", "method": {"name": "r²SCAN", "program": "dft", "known_error": "On magnetic metals in our tests, it missed measured formation enthalpies by 0.08 eV per atom and volumes by 2% on average. Its competing phases and elements may have used any of our builds. Put on one zero, their energies agreed within 0.13 meV per atom in nine of ten, but about one magnetic run in fifty ended in another state."}, "notes": ["A learned potential took the relaxation's first steps, and DFT finished it. No distortion of lower symmetry was looked for, except any that an order of spins or orbitals brings, so the crystal may be unstable against one.", "The hull is built from a list of measured and predicted phases of these elements, in the same method. Most of those were relaxed by a learned potential and then loosely by DFT, which in a few left the potential's cell as it was.", "In our tests the cohesive energies of 22 transition metals missed by 0.4 eV per atom on average, and a compound carries its elements' errors in proportion.", "The states at the Fermi level are averaged over about 0.1 eV.", "A label such as Co1 counts that element's sites, in the structure's order.", "Our list of phases has no other structure of this formula, so none was compared.", "r²SCAN puts the magnetic metals Cr, Fe and Co too low in energy beside many of their compounds, so one that has been made can seem unstable, most of all where that element is among its competing phases. In our tests, the formation energies of CoSb, Co₂P, Zr₂Co, HfCo₂, FeGe, FeSi and Cr₃Si lay about 0.1 to 0.2 eV per atom above measured ones, but those of Pt's alloys with Cr or Fe (CrPt₃, FePt, FePt₃ and Fe₃Pt) lay about as far below."], "caution": "Some of these results are doubtful; see the notes after them.", "values": {"formation_energy_eV_per_atom": -0.185, "energy_above_hull_meV_per_atom": 3, "cohesive_energy_eV_per_atom": 4.11, "band_gap_eV": 0.0, "states_at_fermi_level_per_eV_per_atom": 0.36, "unenhanced_sommerfeld_coefficient_mJ_per_K2_per_mol_of_atoms": 0.84, "density_g_per_cm3": 8.51, "volume_Å3_per_atom": 13.0, "magnetic_order": "ferromagnetic", "kind_of_order_is_decided_in_this_method": false, "net_moment_μB_per_formula_unit": 0.49, "dimensions_of_bonding": 3, "is_polar": true, "nearest_neighbours_Å": {"Co–As": 2.27, "Co–Ge": 2.32}, "neighbours": {"Co1": "5 As (1 at 2.27, 2 at 2.37 and 2 at 2.41 Å), 1 Ge at 2.49 Å and 4 Co (1 at 2.66, 1 at 2.68 and 2 at 2.86 Å)", "Co2": "1 Ge at 2.32 Å, 5 As (2 at 2.35, 2 at 2.45 and 1 at 2.46 Å) and 4 Co (1 at 2.66, 1 at 2.68 and 2 at 2.92 Å)", "Co3 and Co4": "4 As at 2.28 to 2.48 Å, 2 Ge at 2.37 to 2.43 Å and 4 Co at 2.64 to 2.92 Å", "Ge": "6 Co at 2.32 to 2.49 Å and 2 As at 2.84 Å [2 more As at 3.22 Å]", "As1 and As3": "6 Co at 2.27 to 2.48 Å", "As2": "6 Co at 2.29 to 2.45 Å and 2 Ge at 2.84 Å"}, "shortest_distances_of_other_pairs_Å": {"Ge–Ge": 3.43}, "lowest_mixture_of_other_formulas": [{"formula": "Co2GeAs", "space_group": "P2_1/c", "share_of_atoms": 0.5, "formation_energy_eV_per_atom": -0.169, "structure_is_from": "Alexandria"}, {"formula": "CoAs2", "space_group": "P2_1/c", "share_of_atoms": 0.375, "formation_energy_eV_per_atom": -0.277, "structure_is_from": "the Materials Project"}, {"formula": "Co", "share_of_atoms": 0.125}], "energy_above_that_mixture_meV_per_atom": 3}, "structure": {"cell": {"a": 5.215, "b": 3.434, "c": 5.81, "beta": 90.13}, "sites": [["Co", "1a", 0, 0, 0], ["Co", "1a", 0.4971, 0, 0.9016], ["Co", "1b", 0.0017, 0.5, 0.3946], ["Co", "1b", 0.4956, 0.5, 0.4955], ["Ge", "1a", 0.7999, 0, 0.6106], ["As", "1a", 0.2993, 0, 0.2854], ["As", "1b", 0.1911, 0.5, 0.7791], ["As", "1b", 0.6999, 0.5, 0.1109]], "relaxed_in": "r²SCAN", "before_relaxation": {"source": "a guess, made by putting other elements into another crystal's structure, and relaxing or resizing it with learned potentials", "space_group": "Pm", "cell": {"a": 5.209, "b": 3.44, "c": 5.817, "beta": 90.14}, "sites": [["Co", "1a", 0, 0, 0], ["Co", "1a", 0.4969, 0, 0.9056], ["Co", "1b", 0.0022, 0.5, 0.3972], ["Co", "1b", 0.4954, 0.5, 0.4959], ["Ge", "1a", 0.7986, 0, 0.612], ["As", "1a", 0.2981, 0, 0.2876], ["As", "1b", 0.1923, 0.5, 0.7812], ["As", "1b", 0.7018, 0.5, 0.1131]]}}, "notes_on_the_results": {"notes": ["Through their 5 As, Co1 and Co2 each share a face with 1 Co, edges with 5 Co, and corners with 12 Co (Co–As–Co 76 to 133°). Through their 4 As, Co3 and Co4 each share a face with 1 Co, edges with 2 Co, and corners with 13 Co (Co–As–Co 69 to 133°). That count leaves out Ge.", "The formation energy is relative to ferromagnetic fcc Co (lower in r²SCAN than its usual form), diamond Ge and black As (not its usual form).", "The relaxed crystal is itself among the listed phases, one built by analogy with a form of Rh₄GeAs₃.", "The magnetic order is undecided, since the lowest states are too close to rank with confidence. DFT often gives a metal weak moments that the real one lacks, so this one's may not be real."]}, "run_times": {"relaxation_and_ground_state": ["The learned potential PET-OMat, first guess at the structure, which DFT may not use (8 atoms): 11 s on 4 vCPUs (Intel Xeon).", "r²SCAN single point, 2 runs (8 atoms): 16 s (90 k-points, spin-polarised) and 18 s (420 k-points, light settings) on 4 vCPUs (AMD EPYC).", "r²SCAN single point, 24 runs (spin-polarised): from 10 s (8 atoms, 432 k-points, light settings) to 56 s (16 atoms, 420 k-points) on 16 vCPUs (AMD EPYC), summing to 13 min.", "r²SCAN relaxation, 3 runs (spin-polarised): from 37 s (8 atoms, 360 k-points, 6 steps) to 2.3 min (16 atoms, 420 k-points, 5 steps) on 16 vCPUs (AMD EPYC), summing to 5.1 min.", "r²SCAN single point with band energies (8 atoms, 840 k-points, bands at 547 k-points, spin-polarised): 48 s on 16 vCPUs (AMD EPYC).", "Together these used 5.0 vCPU-hours."]}}